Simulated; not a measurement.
{"formula": "NaLiPuO3", "space_group": "P2_1/m", "property": "effective masses", "method": {"name": "r²SCAN without spin–orbit coupling or phonons, as the bare bands' conductivity masses, averaged over each edge's carriers at 300 K", "program": "The DFT code and BoltzTraP2 26.3.1", "known_error": "We have no test on magnets or on bands as narrow as its electrons', whose masses depend strongly on the functional, and whose real carriers often hop as small polarons."}, "notes": ["A carrier's mass is the harmonic mean over directions.", "The distance to the next band is the least at one k-point, among the states within 0.1 eV of the edge.", "A density-of-states mass is that of one band with both spins which would hold as many carriers.", "The moments are held in their order, which a real crystal may have lost at 300 K. Another order, even of nearly the same energy, can halve or double a heavy mass.", "Values are capped at 50 mₑ. A heavier mass is only rough, and the interpolation's noise can make it far too light.", "In reality an actinide's 5f bands are much changed by spin–orbit coupling and by correlation, which are left out, so the figures for any edge that is made of them are only a rough guide.", "Coordinates of k are in the reciprocal axes of the conventional cell.", "The remaining notes are on the crystal's structure and ground state.", "A partly filled 5f shell has several states in r²SCAN, and a calculation can end in one that is up to 0.1 eV per atom above the lowest, with another gap and another ranking of the magnetic orders.", "r²SCAN puts the filled 5f levels of plutonium too high and the empty ones too low, so the real gap may be much wider than r²SCAN's, as it was by 1.5 to 2 eV in our tests of three dioxides.", "r²SCAN can choose the wrong magnetic order, or give one to a crystal that really has none."], "caution": "Some of these results are doubtful; see the notes after them.", "values": {"electron_mass_mₑ": 12, "electron_masses_by_direction_mₑ": {"along b": 4.7, "along [10−1]": "over 50", "at 20° from [101]": "over 50"}, "electron_density_of_states_mass_mₑ": 13, "effective_density_of_conduction_states_at_300_K_per_cm3": 1.2e+21, "conduction_bottom_at": "near k = (0.01, 0.27, 0.01)", "distance_to_the_next_conduction_band_of_its_spin_eV": 0.0, "distance_to_the_conduction_bottom_of_the_other_spin_eV": 1.11, "hole_mass_mₑ": 2.4, "hole_masses_by_direction_mₑ": {"along b": 0.82, "at 6° from [101]": 44, "at 24° from [10−1]": "over 50"}, "hole_density_of_states_mass_mₑ": 5.2, "effective_density_of_valence_states_at_300_K_per_cm3": 3e+20, "valence_top_at": "near k = (0.34, 0, 0.34)", "distance_to_the_next_valence_band_of_its_spin_eV": 0.19, "distance_to_the_valence_top_of_the_other_spin_eV": 2.09}, "structure": {"cell": {"a": 5.716, "b": 3.522, "c": 7.94, "beta": 96.03}, "sites": [["Na", "2e", 0.1035, 0.25, 0.1852], ["Li", "2e", 0.8191, 0.25, 0.4759], ["Pu", "2e", 0.3917, 0.25, 0.8116], ["O", "2e", 0.069, 0.25, 0.6594], ["O", "2e", 0.494, 0.25, 0.3209], ["O", "2e", 0.7166, 0.25, 0.013]], "relaxed_in": "r²SCAN", "starting_structure": "a calculated one from the Alexandria database"}, "ground_state": {"method": "r²SCAN", "program": "dft", "energy_above_hull_meV_per_atom": 82, "magnetic_order": "ferromagnetic", "kind_of_order_is_decided_in_this_method": false}, "notes_on_the_results": {"notes": ["Electrons, whose edge lies at a point near k = (0.01, 0.27, 0.01): 4.67 mₑ along b, 50.0 along [10−1] and 68 at 20° from [101], with a harmonic mean of 12.1. Their density-of-states mass, that of one band with both spins which would hold as many carriers as all their valleys do, is 13.5 mₑ. At the edge's own wavevector, the next band of its spin lies 0.22 eV higher. Among the states within 0.1 eV of the edge, that vertical distance falls to zero. The other spin's edge lies about 1.11 eV higher.", "Holes, whose edge lies at a point near k = (0.34, 0, 0.34): 0.82 mₑ along b, 43.9 at 6° from [101] and 140 at 24° from [10−1], with a harmonic mean of 2.39. Their density-of-states mass, that of one band with both spins which would hold as many carriers as all their valleys do, is 5.20 mₑ. At the edge's own wavevector, the next band of its spin lies 0.28 eV lower. Among the states within 0.1 eV of the edge, that vertical distance falls to about 0.19 eV. The other spin's edge lies about 2.09 eV lower.", "The gap of these bands, 0.79 eV, is well under HSE06's, 2.63, so their edges may be other states than the real ones, or have other shapes.", "The remaining notes are on the crystal's structure and ground state.", "The ground state's moments on plutonium are the spins alone, without the orbital moments that spin–orbit coupling brings. The real moments on plutonium, and their order, may be quite different, or they may vanish.", "The magnetic order is undecided, since the lowest states are too close to rank with confidence."]}, "run_times": {"this_property": ["r²SCAN single point with band energies, 6 runs (12 atoms, 288 k-points, spin-polarised): from 17 s (bands at 2 k-points) to 27 s (bands at 320 k-points) on 16 vCPUs (AMD EPYC), summing to 2.4 min.", "BoltzTraP2, band interpolation and Boltzmann transport (12 atoms, 7 bands, 611 irreducible k-points): 13 s on 4 vCPUs (AMD EPYC).", "Together these used 39 vCPU-minutes."]}}